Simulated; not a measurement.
{"formula": "CsGdMnS3", "space_group": "Cmcm", "property": "relaxed structure and formation energy", "method": {"name": "r²SCAN+rVV10", "program": "dft"}, "notes": ["A learned potential took the relaxation's first steps, and DFT finished it. No distortion of lower symmetry was looked for, except any that an order of spins or orbitals brings, so the crystal may be unstable against one.", "The hull is built from a list of measured and predicted phases of these elements, in the same method. Most of those were relaxed by a learned potential and then loosely by DFT, which in a few left the potential's cell as it was.", "In our tests the cohesive energies of 22 transition metals missed by 0.4 eV per atom on average, and a compound carries its elements' errors in proportion.", "A label such as S1 counts that element's sites, in the structure's order.", "Our list of phases has no other structure of this formula, so none was compared.", "Its gap is called direct or indirect in the zone of the magnetic cell, which is twice as large as the crystal's primitive cell and folds its bands.", "Without a U, the gap in r²SCAN+rVV10 of a compound with moments on an open d shell can be several times too narrow.", "r²SCAN+rVV10 can choose the wrong magnetic order, or give one to a crystal that really has none."], "structure": {"cell": {"a": 4.063, "b": 15.219, "c": 10.741}, "sites": [["Cs", "4c", 0, 0.2629, 0.25], ["Gd", "4a", 0, 0, 0], ["Mn", "4c", 0, 0.5406, 0.25], ["S", "4c", 0, 0.9521, 0.25], ["S", "8f", 0, 0.3831, 0.5594]], "relaxed_in": "r²SCAN+rVV10", "before_relaxation": {"source": "a calculated one from the Open Quantum Materials Database", "space_group": "Cmcm", "cell": {"a": 4.081, "b": 15.648, "c": 10.733}, "sites": [["Cs", "4c", 0, 0.2591, 0.25], ["Gd", "4a", 0, 0, 0], ["Mn", "4c", 0, 0.5361, 0.25], ["S", "4c", 0, 0.9478, 0.25], ["S", "8f", 0, 0.3867, 0.5629]]}}, "values": {"formation_energy_eV_per_atom": -1.811, "energy_above_hull_meV_per_atom": 0, "cohesive_energy_eV_per_atom": 4.77, "band_gap_eV": 2.01, "gap_is_direct": false, "least_direct_gap_eV": 2.05, "density_g_per_cm3": 4.41, "volume_Å3_per_atom": 27.67, "magnetic_order": "antiferromagnetic", "kind_of_order_is_decided_in_this_method": true, "net_moment_μB_per_formula_unit": 0.0, "dimensions_of_bonding": 3, "is_polar": false, "nearest_neighbours_Å": {"Mn–S": 2.35, "Gd–S": 2.78, "Cs–S": 3.52}, "neighbours": {"Cs": "8 S (2 at 3.52, 4 at 3.64 and 2 at 3.79 Å)", "Gd": "6 S at 2.78 Å and 4 Mn at 3.42 Å [GdS₆ octahedron, angles 86 to 94°]", "Mn": "4 S (2 at 2.35 and 2 at 2.44 Å) and 4 Gd at 3.42 Å [MnS₄ tetrahedron, angles 106 to 121°]", "S1": "2 Mn at 2.44 Å (113° apart), 2 Gd at 2.78 Å and 2 Cs at 3.52 Å", "S2": "1 Mn at 2.35 Å, 2 Gd at 2.78 Å and 3 Cs (2 at 3.64 and 1 at 3.79 Å)"}, "shortest_distances_of_other_pairs_Å": {"Cs–Mn": 3.95}, "lowest_mixture_of_other_formulas": [{"formula": "Cs2Mn3S4", "space_group": "Ibam", "share_of_atoms": 0.5, "formation_energy_eV_per_atom": -1.342, "structure_is_from": "the Materials Project"}, {"formula": "Gd2S3", "space_group": "Pnma", "share_of_atoms": 0.278, "formation_energy_eV_per_atom": -2.392, "structure_is_from": "the Materials Project"}, {"formula": "CsGdS2", "space_group": "R-3m", "share_of_atoms": 0.222, "formation_energy_eV_per_atom": -2.136, "structure_is_from": "the Materials Project"}], "energy_above_that_mixture_meV_per_atom": -1}, "notes_on_the_results": {"notes": ["Through its 6 S, Gd shares edges with 2 Gd and 4 Mn, and corners with 2 Gd (Gd–S–Gd 150°). Through its 4 S, Mn shares edges with 4 Gd, and corners with 2 Mn (Mn–S–Mn 113°). That count leaves out Cs.", "The formation energy is relative to bcc Cs, ferromagnetic hcp Gd, antiferromagnetic δ-Mn (lower in r²SCAN+rVV10 than its usual form) and orthorhombic S₈.", "The relaxed crystal is itself among the listed phases, one from OQMD."], "on_the_method": {"known_error": "On compounds with a large volume per atom in our tests, it missed measured formation enthalpies by 0.06 eV per atom and volumes by 1.7% on average. Its competing phases and elements may have used any of our builds. Put on one zero, their energies agreed within 0.13 meV per atom in nine of ten, but about one magnetic run in fifty ended in another state."}}, "run_times": {"relaxation_and_ground_state": ["The learned potential PET-OMat, first guess at the structure, which DFT may not use (12 atoms): 9 s on 4 vCPUs (AMD EPYC).", "r²SCAN+rVV10 single point, 9 runs (spin-polarised): from 12 s to 24 s (both of those: 12 atoms, 24 k-points, light settings) on 4 vCPUs, summing to 2.9 min.", "r²SCAN+rVV10 single point, 5 runs (spin-polarised): from 8 s (24 atoms, 12 k-points, light settings) to 28 s (24 atoms, 60 k-points) on 16 vCPUs (AMD EPYC), summing to 66 s.", "r²SCAN+rVV10 relaxation, 2 runs (spin-polarised): 10 s (12 atoms, 48 k-points, 5 steps) and 19 s (24 atoms, 16 k-points, 4 steps) on 16 vCPUs (AMD EPYC).", "r²SCAN+rVV10 single point with band energies, 3 runs (24 atoms, 60 k-points, spin-polarised): from 52 s (bands at 20 k-points) to 63 s (bands at 69 k-points) on 16 vCPUs, summing to 2.9 min.", "Together these used 84 vCPU-minutes."]}}